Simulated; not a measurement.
{"formula": "ZrTiN2", "space_group": "P4/mmm", "property": "thermal expansion", "method": {"name": "the quasi-harmonic approximation to first order (Grüneisen's relation), by finite displacements in r²SCAN", "program": "The DFT code for the forces and stresses, with our own scripts for the phonons and their sums", "known_error": "In our test of r²SCAN on 24 metals, mostly elements, the mean coefficient near 300 K was typically 10% from the measured one, and nine in ten were within 27%, while along an axis r²SCAN and PBEsol differed by up to 7 × 10⁻⁶/K in seven metals, and by 17 in a layered one."}, "notes": ["The phonons are frozen waves at 6 special wavevectors, in supercells of up to 16 atoms, with the crystal pulled and pushed by up to 0.8%.", "The modes and the stiffness are kept as at 0 K, so above 300 K a real crystal's coefficient usually rises further than these do.", "The full quasi-harmonic approximation, which lets the crystal soften as it swells, is no surer than the first order. Here the full approximation takes each frequency as a straight line in the strain. In our test on seven cubic crystals, a fifth to a third of its rise over the first-order value came from that simplification.", "In our test, a finer set of wavevectors typically moved the Grüneisen parameter of a group of modes by under 0.1, but by up to 0.4, and its mean frequency by up to 6%.", "The listed modes are at the volume of 0 K, and their Grüneisen parameters are for pressure from all sides. A single mode's is less sure than a group's, above all at a low frequency.", "In a metal the axes are much less sure than their mean.", "Left out are defects, melting and other changes of phase, and any anharmonicity beyond the modes' shift with strain.", "A mean coefficient is over the directions, and at one temperature unless a range is named. The bulk moduli are Reuss's bound. Those at 0 and 300 K are the static lattice's at those temperatures' volumes, so they have only the softening that comes from swelling. The modes are grouped by frequency, and their Grüneisen parameters are weighted by heat capacity. Those, the thermal pressures and any compliances are at the volume of 0 K with zero-point motion, and the mean coefficient is the thermal pressure over three times the modulus there.", "Wavevectors q are in the reciprocal axes of the conventional cell."], "caution": "The crystal's structure or ground state is in some doubt; see the notes after the results.", "structure": {"cell": {"a": 3.141, "c": 4.427}, "sites": [["Zr", "1a", 0, 0, 0], ["Ti", "1d", 0.5, 0.5, 0.5], ["N", "1b", 0, 0, 0.5], ["N", "1c", 0.5, 0.5, 0]], "relaxed_in": "r²SCAN", "starting_structure": "an ordered model of a disordered alloy, made by putting other elements into a structure from the Materials Project or the Crystallography Open Database and relaxing it with the learned potential PET-OMat"}, "values": {"mean_linear_expansion_at_300_K_1e-6_per_K": 8.3, "expansion_by_axis_at_300_K_1e-6_per_K": {"a": 8.8, "b": 8.8, "c": 7.3}, "thermal_pressure_by_axis_at_300_K_MPa_per_K": {"a": 6.8, "b": 6.8, "c": 6.2}, "compliances_at_0_K_per_TPa": {"S11 + S12": 1.63, "S13": -0.36, "S33": 1.96}, "mean_linear_expansion_by_temperature_1e-6_per_K": {"100 K": 3.9, "200 K": 6.9, "300 K": 8.3, "400 K": 9.0, "500 K": 9.4, "700 K": 9.8, "1000 K": 10.1, "1300 K": 10.3}, "mean_linear_expansion_from_300_to_1000_K_1e-6_per_K": 9.6, "fully_quasi_harmonic_expansion_at_300_K_1e-6_per_K": 8.8, "electrons_part_of_expansion_1e-6_per_K": 0.1, "mean_gruneisen_parameter_at_300_K": 2.18, "mean_frequency_by_half_of_the_modes_cm-1": {"lower": 191, "upper": 486}, "gruneisen_parameter_by_half_of_the_modes": {"lower": 2.5, "upper": 1.8}, "part_of_mean_expansion_by_half_of_the_modes_1e-6_per_K": {"lower": 5.4, "upper": 2.8}, "thermal_pressure_at_300_K_MPa_per_K": 6.6, "zero_point_swelling_percent_of_volume": 0.66, "volume_at_300_K_Å3_per_atom": 11.04, "density_at_300_K_g_per_cm3": 6.28, "static_bulk_modulus_GPa": 270, "bulk_modulus_at_0_K_GPa": 264, "bulk_modulus_at_300_K_GPa": 260, "heat_capacity_at_constant_pressure_at_300_K_J_per_K_mol_atoms": 20.3, "specific_heat_at_300_K_J_per_g_K": 0.486, "electrons_part_of_heat_capacity_J_per_K_mol_atoms": 0.3, "calculated_wavevectors": [{"at": "q = (1/4, 0, 0)", "percent_of_zone": 12.5, "modes_as_cm-1_and_gruneisen_parameter": [[117, 3.3], [120, 0.4], [190, 2.07], [191, 2.01], [224, 1.73], [262, 1.6], [406, 2.03], [412, 1.79], [413, 1.89], [550, 1.95], [572, 1.75], [579, 1.74]]}, {"at": "q = (1/4, 0, 1/2)", "percent_of_zone": 12.5, "modes_as_cm-1_and_gruneisen_parameter": [[157, 3.0], [158, 3.2], [172, 1.63], [182, 2.07], [251, 1.58], [255, 1.71], [386, 2.12], [395, 2.0], [410, 1.53], [569, 1.79], [578, 1.75], [613, 1.67]]}, {"at": "q = (1/4, 1/4, 0)", "percent_of_zone": 25.0, "modes_as_cm-1_and_gruneisen_parameter": [[123, 6.0], [155, 0.6], [165, 0.5], [212, 2.22], [239, 1.98], [260, 1.54], [398, 1.95], [402, 1.85], [409, 1.79], [541, 1.86], [552, 1.94], [583, 1.69]]}, {"at": "q = (1/4, 1/4, 1/2)", "percent_of_zone": 25.0, "modes_as_cm-1_and_gruneisen_parameter": [[93, 8.6], [147, 4.0], [201, 0.55], [217, 2.02], [221, 1.93], [228, 2.04], [366, 2.1], [393, 1.84], [411, 1.6], [532, 1.93], [585, 1.7], [614, 1.66]]}, {"at": "q = (1/2, 1/4, 0)", "percent_of_zone": 12.5, "modes_as_cm-1_and_gruneisen_parameter": [[148, 3.6], [175, 2.36], [187, 0.83], [204, 1.54], [255, 1.2], [264, 1.24], [396, 2.05], [407, 1.81], [415, 1.8], [553, 1.96], [570, 1.74], [573, 1.67]]}, {"at": "q = (1/2, 1/4, 1/2)", "percent_of_zone": 12.5, "modes_as_cm-1_and_gruneisen_parameter": [[136, 3.7], [142, 4.3], [155, 3.9], [211, 1.53], [219, 2.17], [266, 1.32], [385, 1.99], [393, 1.68], [414, 1.64], [571, 1.73], [577, 1.69], [610, 1.67]]}]}, "ground_state": {"method": "r²SCAN", "program": "dft", "energy_above_hull_meV_per_atom": 87, "magnetic_order": "none"}, "notes_on_the_results": {"notes": ["The wavevectors were chosen by the learned potentials PET-OMAD and PET-MAD, which give 9.5 and 5.9 × 10⁻⁶/K for the mean coefficient, on structures that the potentials relaxed and DFT didn't. In our tests such a set typically missed a denser one's mean coefficient by 1%, and one time in ten by 4%, and an axis by three times as much.", "No mode at these wavevectors has a negative Grüneisen parameter.", "In DFT the crystal has no imaginary mode at the wavevectors that were calculated for these numbers, near the volume that zero-point motion gives it. The electrons are smeared by 0.25 eV, which can hide an instability that comes from states near the Fermi level. The crystal is stable throughout the zone in the learned potentials PET-OMAD, PET-MAD and PET-OMat, on structures that the potentials relaxed and DFT didn't.", "A separate calculation of its harmonic spectrum, by frozen waves, found no imaginary mode at its own wavevectors.", "The remaining notes are on the crystal's structure and ground state.", "Another structure of this formula, one from the Materials Project in space group R-3m, lies 27 meV per atom below the crystal."]}, "run_times": {"this_property": ["The learned potential PET-OMAD, relaxation, and quasi-harmonic phonons in supercells (4-atom unit cell): 2.3 min on 4 vCPUs (AMD EPYC).", "The learned potential PET-MAD, relaxation, and quasi-harmonic phonons in supercells (4-atom unit cell): 2.7 min on 4 vCPUs (AMD EPYC).", "The learned potential PET-OMat, relaxation, and quasi-harmonic phonons in supercells (4-atom unit cell): 2.3 min on 4 vCPUs (AMD EPYC).", "r²SCAN single point, 10 runs (4 atoms, 2,916 k-points): 10 to 15 s each on 4 vCPUs (AMD EPYC), summing to 2.1 min.", "r²SCAN single point, 52 runs (16 atoms): from 11 s (144 k-points) to 26 s (160 k-points) on 16 vCPUs (AMD EPYC), summing to 14 min.", "Together these used 4.3 vCPU-hours."]}}